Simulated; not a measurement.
{"formula": "AgGaO(SeO4)", "space_group": "C2/c", "property": "elastic stiffness", "method": {"name": "r²SCAN, from the stresses under strains of about 1% with the atoms relaxed, at 0 K", "program": "dft", "known_error": "In our tests of r²SCAN on semiconductors and insulators without moments, the bulk modulus was typically 6% from the measured one (167 crystals), and the shear modulus 4%, mostly too high (57)."}, "notes": ["The constants are the independent ones, in Voigt's notation, with x along a and y in the plane of a and b.", "The first three moduli are a polycrystal's, as Hill's means of Reuss's and Voigt's bounds, and they give the sound speeds and the Debye temperature. The hydrostatic bulk modulus is a single crystal's, in the limit of zero pressure. The minimum conductivity is Cahill's estimate of what vibrations alone would carry in the same solid fully disordered, at high temperature, and isn't the crystal's.", "An elastically stable crystal can still have unstable vibrations.", "The remaining notes are on the crystal's structure and ground state.", "r²SCAN puts Cu's and Ag's filled d levels too high, so such a compound's gap is typically 0.8 to 1.5 eV too narrow, and can close."], "caution": "Some of these results are doubtful; see the notes after them.", "structure": {"cell": {"a": 6.947, "b": 9.039, "c": 6.822, "beta": 112.84}, "sites": [["Ag", "4e", 0, 0.3259, 0.25], ["Ga", "4a", 0, 0, 0], ["Se", "4e", 0, 0.6802, 0.25], ["O", "4e", 0, 0.066, 0.25], ["O", "8f", 0.1053, 0.2142, 0.6194], ["O", "8f", 0.1775, 0.4274, 0.9231]], "relaxed_in": "r²SCAN", "starting_structure": "a calculated one from the Alexandria database"}, "values": {"bulk_modulus_GPa": 91.1, "shear_modulus_GPa": 31.5, "young_modulus_GPa": 84.7, "poisson_ratio": 0.34, "elastically_stable": true, "elastic_constants_GPa": {"C11": 105, "C12": 58.3, "C13": 54.9, "C22": 172, "C23": 78.9, "C33": 204, "C44": 17.3, "C55": 50.3, "C66": 17.5, "C15": 3.5, "C25": -5.9, "C35": -28.1, "C46": 2.8}, "density_g_per_cm3": 5.66, "hydrostatic_bulk_modulus_GPa": 86.0, "bulk_modulus_bounds_GPa": [86.0, 96.2], "shear_modulus_bounds_GPa": [26.7, 36.3], "universal_anisotropy_index": 1.9, "bulk_over_shear_modulus": 2.89, "young_moduli_along_x_y_z_GPa": [78.7, 127, 144], "linear_compressibilities_along_x_y_z_per_TPa": [6.94, 2.47, 2.22], "longitudinal_sound_speed_km_per_s": 4.85, "transverse_sound_speed_km_per_s": 2.36, "mean_sound_speed_km_per_s": 2.65, "debye_temperature_K": 341, "minimum_lattice_thermal_conductivity_W_per_m_K": 1.0}, "ground_state": {"method": "r²SCAN", "program": "dft", "energy_above_hull_meV_per_atom": 62, "magnetic_order": "none"}, "notes_on_the_results": {"notes": ["The crystal is so anisotropic that its polycrystal's shear modulus, and what follows from that, is only a rough guide."]}, "run_times": {"this_property": ["r²SCAN relaxation in a fixed cell for the elastic constants, 9 runs (16 atoms, 100 k-points): from 8 s (5 steps) to 26 s (7 steps) on 16 vCPUs (AMD EPYC), summing to 2.5 min."]}}